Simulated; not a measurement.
{"formula": "Li8NbO6", "space_group": "P-1", "property": "dielectric response", "method": {"name": "r²SCAN finite displacements for the vibrations and the Born charges, by forces and Berry phases, and HSE06 perturbation theory for the electronic permittivity, at 0 K, in its magnetic order", "program": "dft", "known_error": "In our tests of this method on magnetic insulators in which HSE06 gave a value, most of them with a U, the electronic permittivity was typically 5% from the measured one (12 crystals, whose mean errors reached 10%), and the static one typically 7% (15, many measured at room temperature, whose mean errors reached 21%), but no tested crystal had a moment on a 4d or 5d metal."}, "notes": ["Perturbation theory here doesn't take r²SCAN with spin, so the electronic permittivity is HSE06's, on the same structure.", "The indices and the reflectance, at normal incidence, hold well below the gap and above the vibrations, and the polarisability is by Clausius and Mossotti's relation. A single permittivity is a mean over directions, and the single index and the reflectance follow from the mean electronic permittivity. The principal indices are listed lowest first, and the birefringence is their spread.", "Tensors have x along a and y in the plane of a and b, and a Born tensor is that of the atom at its site's listed position, with a row for each direction of the field. An element's sites are numbered in the structure's order.", "The listed frequencies are harmonic, at Γ and transverse, with each degenerate set given once. Stability away from Γ wasn't calculated.", "The remaining notes are on the crystal's structure and ground state.", "r²SCAN can choose the wrong magnetic order, or give one to a crystal that really has none."], "caution": "Some of these results are doubtful; see the notes after them.", "values": {"static_permittivity": 13.1, "electronic_permittivity": 3.28, "ionic_permittivity": 9.8, "refractive_index": 1.81, "principal_refractive_indices": [1.801, 1.81, 1.826], "birefringence": 0.025, "reflectance_below_the_gap": 0.083, "electronic_polarisability_Å3_per_formula_unit": 13.4, "static_permittivity_tensor": [[14.1, -1.1, -0.3], [-1.1, 12.5, -0.5], [-0.3, -0.5, 12.7]], "electronic_permittivity_tensor": [[3.26, -0.02, 0], [-0.02, 3.26, 0], [0, 0, 3.34]], "born_charges_e": [{"site": "Li1", "mean": 1.0, "tensor": [[0.83, 0.2, -0.16], [0.16, 1.02, -0.04], [-0.03, -0.01, 1.15]]}, {"site": "Li2", "mean": 0.98, "tensor": [[0.8, -0.19, 0.05], [-0.16, 1.0, 0.13], [0.03, 0.03, 1.12]]}, {"site": "Li3", "mean": 1.03, "tensor": [[1.19, -0.03, -0.02], [0, 1.2, -0.01], [-0.01, 0, 0.71]]}, {"site": "Li4", "mean": 1.02, "tensor": [[1.14, 0.01, 0.15], [-0.01, 0.75, -0.11], [0.03, -0.02, 1.18]]}, {"site": "Nb", "mean": 4.35, "tensor": [[4.53, -0.07, -0.62], [-0.01, 4.12, 0.04], [-0.61, 0.05, 4.4]]}, {"site": "O1", "mean": -2.14, "tensor": [[-2.61, -0.01, 0.87], [-0.02, -1.61, -0.02], [0.77, -0.01, -2.21]]}, {"site": "O2", "mean": -2.03, "tensor": [[-1.81, 0.5, -0.28], [0.47, -2.18, 0.59], [-0.24, 0.54, -2.1]]}, {"site": "O3", "mean": -2.03, "tensor": [[-1.8, -0.45, -0.29], [-0.42, -2.24, -0.56], [-0.24, -0.55, -2.05]]}], "infrared_active_frequencies_cm-1": [193, 221, 247, 263, 266, 310, 317, 329, 369, 387, 408, 450, 460, 463, 506, 538, 544, 574, 617, 630, 637], "permittivity_that_each_adds": [2.39, 0.97, 0.2, 0.64, 0.53, 0.13, 0.87, 1.17, 0.15, 0.07, 0.09, 0.3, 0.02, 0.06, 0.45, 0.83, 0.75, 0.12, 0.01, 0.02, 0.03], "other_optical_frequencies_cm-1": [188, 201, 219, 265, 301, 355, 382, 394, 401, 417, 424, 455, 471, 490, 533, 545, 553, 614, 623, 653, 687], "highest_polar_longitudinal_frequency_cm-1": 801}, "structure": {"cell": {"a": 5.331, "b": 5.453, "c": 5.923, "alpha": 91.2, "beta": 115.75, "gamma": 119.01}, "sites": [["Li", "2i", 0.1286, 0.2356, 0.6372], ["Li", "2i", 0.2632, 0.4962, 0.3672], ["Li", "2i", 0.2994, 0.6317, 0.9748], ["Li", "2i", 0.4115, 0.8973, 0.646], ["Nb", "1a", 0, 0, 0], ["O", "2i", 0.1297, 0.9055, 0.7539], ["O", "2i", 0.1565, 0.7626, 0.2436], ["O", "2i", 0.4812, 0.391, 0.2404]], "relaxed_in": "r²SCAN", "starting_structure": "a calculated one from the Open Quantum Materials Database"}, "ground_state": {"method": "r²SCAN", "program": "dft", "energy_above_hull_meV_per_atom": 57, "magnetic_order": "antiferromagnetic"}, "notes_on_the_results": {"notes": ["Of the 9.80 that the ions add to the mean permittivity, 2.39 comes from the vibration at 193 cm⁻¹ (kinetic energy 49% Li, 36% O and 15% Nb), 1.17 from that at 329 cm⁻¹ (60% O, 26% Li and 15% Nb) and 0.97 from that at 221 cm⁻¹ (49% Li, 26% O and 25% Nb). The polar vibrations' mean frequency, weighted by what each adds and taken over inverse squares, is 268 cm⁻¹.", "The lowest optical vibration's kinetic energy is 75% Li and 25% O, and the highest one's 87% O and 13% Li.", "Where the gap without exact exchange is narrow or closed, as it is here, HSE06's electronic permittivity can be far off.", "Whether it has a gap depends on its magnetic state, since it is a metal in at least one other that was tried.", "The structure's symmetry forbids piezoelectricity.", "For comparison, the crystal was relaxed again and calculated wholly in PBEsol, with a U of 3.5 eV on Nb. Its volume there is 0.3% larger. Its gap on the k-mesh is then 1.81 eV. That gives a mean electronic permittivity of 3.57 and a static one of 13.5, with the lowest vibration at 183 cm⁻¹. That relaxation, and any run in PBEsol with phonons or Berry phases, count in this record's times, but not in its values.", "The remaining notes are on the crystal's structure and ground state.", "The crystal's relaxation began in space group R-3 with 15 atoms in the primitive cell, and didn't keep that symmetry.", "Without a U, the gap in r²SCAN of a compound with moments on an open d shell can be several times too narrow."]}, "run_times": {"this_property": ["r²SCAN finite-difference Γ-point phonons with their ground state (30 atoms, 144 k-points, spin-polarised): 21 min on 16 vCPUs (Intel Xeon).", "r²SCAN single point with Berry-phase polarisation, 46 runs (30 atoms, 210 k-points, spin-polarised): 22 s to 2.2 min each on 16 vCPUs, summing to 51 min.", "HSE06 single point (30 atoms, 32 k-points, spin-polarised): 42 s on 16 vCPUs (Intel Xeon).", "HSE06 DFPT permittivity and Born charges with their ground state (30 atoms, 32 k-points, further k-points of its own for the field's response, spin-polarised): 6.8 min on 32 vCPUs (Intel Xeon).", "PBEsol+U single point, 3 runs (30 atoms, spin-polarised): from 7 s (36 k-points) to 16 s (144 k-points) on 16 vCPUs (AMD EPYC), summing to 31 s.", "PBEsol+U search for the lowest filling of the orbitals (30 atoms, 12 k-points, spin-polarised, light settings): 48 s on 4 vCPUs (AMD EPYC).", "PBEsol+U relaxation (30 atoms, 36 k-points, spin-polarised, 7 steps): 15 s on 16 vCPUs (AMD EPYC).", "PBEsol+U single point with band energies, 3 runs (30 atoms, 144 k-points, spin-polarised): from 22 s (bands at 30 k-points) to 39 s (bands at 147 k-points) on 16 vCPUs (AMD EPYC), summing to 86 s.", "PBEsol+U DFPT Γ-point phonons, permittivity and Born charges with their ground state (30 atoms, 60 k-points, further k-points of its own for the field's response, spin-polarised): 73 s on 16 vCPUs (AMD EPYC).", "Together these used 24 vCPU-hours."]}}